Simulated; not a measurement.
{"formula": "HgCd2S3", "space_group": "Cmc2_1", "property": "point defect", "of": {"defect": "S vacancy", "site": ["S", "4a", 0, 0.1683, 0.6216]}, "method": {"name": "DD-RSH-CAM supercell at one k-point, with the atoms held where r²SCAN+rVV10 left them after a search in PBEsol, and corrected for its size", "program": "VASP 6.6.1, with our DFT code for the band gap and the permittivities, and pydefect 0.10.1 for the correction", "known_error": "Seven anion vacancies' levels were 0.2 eV from measured ones on average."}, "notes": ["Only the nearest neighbours are listed, so longer bonds may be left out.", "The remaining notes are on the crystal's structure and ground state.", "Without spin–orbit coupling, a narrow gap in r²SCAN+rVV10 of a compound of Sb, Te, Hg or Tl can be too wide as well as too narrow."], "caution": "Some of these results are doubtful; see the notes after them.", "values": {"host_band_gap_eV": 2.06, "stable_charges": [2, 0], "further_charges_may_be_stable": true, "transition_levels": [{"charges": "+2/0", "above_valence_band_eV": 1.26, "below_conduction_band_eV": 0.79}]}, "structure": {"cell": {"a": 12.447, "b": 7.189, "c": 6.767}, "sites": [["Hg", "4a", 0, 0.1678, 0], ["Cd", "8b", 0.1669, 0.3331, 0.4997], ["S", "4a", 0, 0.1683, 0.6216], ["S", "8b", 0.1679, 0.3351, 0.125]], "relaxed_in": "r²SCAN+rVV10", "starting_structure": "a calculated one from the Alexandria database"}, "ground_state": {"method": "r²SCAN+rVV10", "program": "our DFT code", "energy_above_hull_meV_per_atom": 17, "magnetic_order": "none"}, "notes_on_the_results": {"notes": ["Charges from +2 to 0 were calculated, in a supercell of 48 atoms whose images lie 9.9 Å apart. There, at one mean-value k-point, away from Γ, VASP relaxed nine defect structures with PBEsol, and then, with r²SCAN+rVV10, the best at each charge that the defect held. A relaxation stops, often at its first step in the second functional, once it is predicted to gain under 4 meV more in the first or 8 meV in the second, and that gain is counted. One that runs out of steps may have up to 50 meV left. The size correction (after Kumagai and Oba) uses a static permittivity of 11.0 to 12.2 by axis. Of two sites it is on the one that is lowest at a charge of +2, by 0.17 eV in PBEsol. Its other charges were started only there, and on another site its levels may differ.", "VASP then ran DD-RSH-CAM on two of the defect's structures and on the perfect cell, with the atoms held. Those are the states that were stable in r²SCAN or might become so, and the hybrid hasn't tested any other charge. The valence-band top is the perfect cell's highest level, moved by r²SCAN's step from its k-point to the true top, and the gap of 2.1 eV is DD-RSH-CAM's by our DFT code. These values leave out spin–orbit coupling, which narrows the ground state's gap by 0.02 eV. DD-RSH-CAM's share of exact exchange falls from 100% at short range to 16% at long range, which is the inverse of the crystal's electronic permittivity, and is half way between at 0.4 Å.", "As the Fermi level rises through the gap, the defect's charge goes from +2 to 0. (+2/0) lies 1.26 eV above the valence-band top and 0.79 eV below the conduction-band bottom. It takes more than one electron at once (negative U), and there the charge +1 lies 0.74 eV higher by a hydrogen-like estimate. No negative state was found to be stable in the gap.", "Counting from the valence-band top, the study from r²SCAN+rVV10's energies, in HSE06's gap of 1.6 eV, has (+2/0) at 0.71 eV. That puts (+2/0) 0.91 eV below HSE06's conduction-band bottom.", "At a charge of +2, its 2 nearest Cd (at first 2.53 Å away) move about 0.6 Å outwards, and its 2 nearest Hg (at first 2.56 Å away) move about 0.6 Å outwards. At a charge of 0, one Hg atom nearby moves 1.3 Å towards the site, and then has 3 S at 2.90 to 2.95 Å and 2 Cd at 2.94 Å.", "No run was made at a negative charge, since the search stops where PBEsol shows no level of the defect's own for more electrons, so such a state isn't ruled out."]}, "run_times": {"this_property": ["Our DFT code, r²SCAN DFPT permittivity and Born charges with their ground state (12 atoms, 96 k-points, 336-point k-mesh for the density and further k-points of its own for the field's response): 2.5 min on 16 vCPUs (AMD EPYC).", "Our DFT code, RPA@r²SCAN dielectric matrix at one q-point with its ground state (12 atoms, 4 k-points, 1,263 empty bands, 150 eV screening cutoff): 70 s on 16 vCPUs (Intel Xeon).", "Our DFT code, DD-RSH-CAM single point (12 atoms, 64 k-points): 2.5 min on 16 vCPUs (Intel Xeon).", "Our DFT code, r²SCAN single point, 2 runs (12 atoms): 9 s (36 k-points) and 24 s (128 k-points) on 4 vCPUs (AMD EPYC).", "Our DFT code, r²SCAN single point with band energies, 2 runs (12 atoms, 36 k-points): 11 s (bands at 4 k-points) and 29 s (bands at 55 k-points) on 4 vCPUs (AMD EPYC).", "Our DFT code, HSE06 single point (12 atoms, 64 k-points): 2.5 min on 16 vCPUs (Intel Xeon).", "Our DFT code, r²SCAN single point with band energies (12 atoms, 64 k-points, bands at 4 k-points): 25 s on 4 vCPUs (Intel Xeon).", "Our DFT code, r²SCAN DFPT Γ-point phonons, permittivity and Born charges with their ground state (12 atoms, 96 k-points, 336-point k-mesh for the density and further k-points of its own for the field's response): 4.8 min on 16 vCPUs (Intel Xeon).", "pydefect, finite-size charge corrections, 8 runs: 1 to 2 s each on 4 vCPUs, summing to 14 s.", "Its runs, timed or not, include those on the perfect crystal, and the semilocal search for the defect's structures."]}}